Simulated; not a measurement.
{"formula": "BaZnZr2N4", "space_group": "Cmcm", "property": "effective masses", "method": {"name": "r²SCAN without spin–orbit coupling or phonons, as the bare bands' conductivity masses, averaged over each edge's carriers at 300 K", "program": "The DFT code and BoltzTraP2 26.3.1", "known_error": "In our tests against HSE06 with spin–orbit coupling, r²SCAN's mean masses were 8% off for the electrons of 12 semiconductors and 13% off for the holes of nine, which were mostly too light."}, "notes": ["A carrier's mass is the harmonic mean over directions.", "The distance to the next band is the least at one k-point, among the states within 0.1 eV of the edge.", "Coordinates of k are in the reciprocal axes of the conventional cell."], "caution": "Some of these results are doubtful; see the notes after them.", "structure": {"cell": {"a": 3.38, "b": 11.412, "c": 11.536}, "sites": [["Ba", "4c", 0, 0.0986, 0.25], ["Zn", "4c", 0, 0.83, 0.25], ["Zr", "8f", 0, 0.3644, 0.0499], ["N", "4a", 0, 0, 0], ["N", "4c", 0, 0.4189, 0.25], ["N", "8f", 0, 0.2556, 0.5994]], "relaxed_in": "r²SCAN", "starting_structure": "a calculated one from the Alexandria database"}, "values": {"electron_mass_mₑ": 0.52, "electron_masses_by_direction_mₑ": {"along a": 0.29, "along b": 0.72, "along c": 1.1}, "electron_density_of_states_mass_mₑ": 0.6, "effective_density_of_conduction_states_at_300_K_per_cm3": 1.2e+19, "conduction_bottom_at": "zone-boundary point k = (0, 1, 0)", "distance_to_the_next_conduction_band_eV": 0.32, "hole_mass_mₑ": 1.5, "hole_masses_by_direction_mₑ": {"along c": 1.2, "along a": 1.2, "along b": 2.9}, "hole_density_of_states_mass_mₑ": 2.7, "effective_density_of_valence_states_at_300_K_per_cm3": 1.1e+20, "valence_top_at": "near k = (0, 1, 0.39)", "distance_to_the_next_valence_band_eV": 0.0}, "ground_state": {"method": "r²SCAN", "program": "dft", "energy_above_hull_meV_per_atom": 0, "magnetic_order": "none"}, "notes_on_the_results": {"notes": ["HSE06 puts the valence top at Γ, so the holes' masses may differ from these.", "The remaining notes are on the crystal's structure and ground state.", "At its size, the gap in r²SCAN is typically 20 to 40% too narrow, by our tests, and can be under half the real one."]}, "run_times": {"this_property": ["r²SCAN single point with band energies, 6 runs (16 atoms, 96 k-points): from 8 s (bands at 54 k-points) to 22 s (bands at 320 k-points) on 16 vCPUs (AMD EPYC), summing to 1.7 min.", "r²SCAN single point with band energies (16 atoms, 96 k-points, bands at 1 k-point): 15 s on 4 vCPUs (AMD EPYC).", "BoltzTraP2, band interpolation and Boltzmann transport (16 atoms, 6 bands, 669 irreducible k-points): 29 s on 4 vCPUs (AMD EPYC).", "Together these used 30 vCPU-minutes."]}}